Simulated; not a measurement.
{"formula": "Ni15Cu4Ge", "space_group": "P4/mmm", "property": "relaxed structure and formation energy", "method": {"name": "r²SCAN", "program": "dft", "known_error": "On magnetic metals in our tests, it missed measured formation enthalpies by 0.08 eV per atom and volumes by 2% on average. Its competing phases and elements may have used any of our builds. Put on one zero, their energies agreed within 0.13 meV per atom in nine of ten, but about one magnetic run in fifty ended in another state."}, "notes": ["A learned potential took the relaxation's first steps, and DFT finished it. No distortion of lower symmetry was looked for, except any that an order of spins or orbitals brings, so the crystal may be unstable against one.", "The hull is built from a list of measured and predicted phases of these elements, in the same method. Most of those were relaxed by a learned potential and then loosely by DFT, which in a few left the potential's cell as it was.", "In our tests the cohesive energies of 22 transition metals missed by 0.4 eV per atom on average, and a compound carries its elements' errors in proportion.", "The states at the Fermi level are averaged over about 0.1 eV.", "A label such as Ni1 counts that element's sites, in the structure's order.", "The formation energy is relative to ferromagnetic fcc Ni, fcc Cu and diamond Ge.", "Our list of phases has no other structure of this formula, so none was compared.", "r²SCAN can give a metal moments that are too large, or that the real one lacks, and can choose the wrong order."], "caution": "Some of these results are doubtful; see the notes after them.", "structure": {"cell": {"a": 3.515, "c": 17.44}, "sites": [["Ni", "1a", 0, 0, 0], ["Ni", "2e", 0, 0.5, 0.5], ["Ni", "2g", 0, 0, 0.201], ["Ni", "2g", 0, 0, 0.4005], ["Ni", "4i", 0, 0.5, 0.1011], ["Ni", "4i", 0, 0.5, 0.3007], ["Cu", "2h", 0.5, 0.5, 0.2015], ["Cu", "2h", 0.5, 0.5, 0.4002], ["Ge", "1c", 0.5, 0.5, 0]], "relaxed_in": "r²SCAN", "before_relaxation": {"source": "a calculated one from the Alexandria database", "space_group": "P4/mmm", "cell": {"a": 3.556, "c": 17.66}, "sites": [["Ni", "1a", 0, 0, 0], ["Ni", "2e", 0, 0.5, 0.5], ["Ni", "2g", 0, 0, 0.2009], ["Ni", "2g", 0, 0, 0.4004], ["Ni", "4i", 0, 0.5, 0.1007], ["Ni", "4i", 0, 0.5, 0.3006], ["Cu", "2h", 0.5, 0.5, 0.2011], ["Cu", "2h", 0.5, 0.5, 0.4001], ["Ge", "1c", 0.5, 0.5, 0]]}}, "values": {"formation_energy_eV_per_atom": 0.002, "energy_above_hull_meV_per_atom": 51, "cohesive_energy_eV_per_atom": 4.46, "band_gap_eV": 0.0, "states_at_fermi_level_per_eV_per_atom": 0.74, "unenhanced_sommerfeld_coefficient_mJ_per_K2_per_mol_of_atoms": 1.74, "density_g_per_cm3": 9.31, "volume_Å3_per_atom": 10.77, "magnetic_order": "ferromagnetic", "kind_of_order_is_decided_in_this_method": false, "net_moment_μB_per_formula_unit": 7.58, "dimensions_of_bonding": 3, "is_polar": false, "nearest_neighbours_Å": {"Ni–Cu": 2.47, "Ni–Ni": 2.47, "Ni–Ge": 2.49}, "neighbours": {"Ni1": "4 Ge at 2.49 Å and 8 Ni at 2.49 Å [cuboctahedron]", "Ni2, Ni3, Ni4 and Ni6": "8 Ni at 2.47 to 2.49 Å and 4 Cu at 2.47 to 2.49 Å [cuboctahedron]", "Ni5": "8 Ni (2 at 2.47 and 6 at 2.49 Å), 2 Cu at 2.48 Å and 2 Ge at 2.49 Å [cuboctahedron]", "Cu1 and Cu2": "12 Ni at 2.47 to 2.49 Å [cuboctahedron]", "Ge": "12 Ni at 2.49 Å [cuboctahedron]"}, "shortest_distances_of_other_pairs_Å": {"Cu–Cu": 3.47, "Cu–Ge": 3.51, "Ge–Ge": 3.51}, "lowest_mixture_of_other_formulas": [{"formula": "Ni", "share_of_atoms": 0.6}, {"formula": "Ni3Ge", "space_group": "Pm-3m", "share_of_atoms": 0.2, "formation_energy_eV_per_atom": -0.244, "structure_is_from": "the Materials Project"}, {"formula": "Cu", "share_of_atoms": 0.2}], "energy_above_that_mixture_meV_per_atom": 51}, "notes_on_the_results": {"notes": ["The relaxed crystal is itself among the listed phases, one from Alexandria.", "The magnetic order is undecided, since the lowest states are too close to rank with confidence."]}, "run_times": {"relaxation_and_ground_state": ["The learned potential PET-OMat, first guess at the structure, which DFT may not use (20 atoms): 8 s on 4 vCPUs (Intel Xeon).", "r²SCAN single point, 25 runs (20 atoms): from 24 s (50 k-points, spin-polarised) to 2.3 min (144 k-points, spin-polarised, light settings) on 4 vCPUs (Intel Xeon), summing to 31 min.", "r²SCAN single point, 7 runs (spin-polarised): from 19 s (20 atoms, 196 k-points, light settings) to 3.9 min (40 atoms, 484 k-points) on 16 vCPUs (Intel Xeon), summing to 12 min.", "r²SCAN relaxation, 2 runs (20 atoms, 256 k-points, spin-polarised): 45 s (6 steps) and 74 s (4 steps) on 16 vCPUs (Intel Xeon).", "r²SCAN single point, with its SCF unconverged, 6 runs (40 atoms, spin-polarised, light settings): from 6.6 min (81 k-points) to 13 min (72 k-points) on 16 vCPUs (Intel Xeon), summing to 59 min.", "r²SCAN single point, 10 runs (40 atoms, spin-polarised, light settings): from 13 min (81 k-points) to 52 min (72 k-points) on 32 vCPUs (Intel Xeon), summing to 5.3 h.", "r²SCAN single point, 13 runs (40 atoms, spin-polarised, light settings): from 3.2 min (81 k-points) to 18 min (72 k-points) on 16 vCPUs, summing to 1.9 h.", "r²SCAN single point with band energies (20 atoms, 968 k-points, bands at 130 k-points, spin-polarised): 94 s on 16 vCPUs (Intel Xeon).", "Together these used 221 vCPU-hours."]}}